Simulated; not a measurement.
{"formula": "Ba5Zn2", "space_group": "C2/c", "property": "Bader charges", "method": {"name": "r²SCAN, with Bader's analysis of the density", "program": "our DFT code", "known_error": "In our tests on over 100 crystals, our DFT code's and VASP's mean charges of an element differed by 0.01 e in the median, and by about 0.3 e at most, in perchlorates, where our DFT code's match a calculation with all the electrons."}, "notes": ["Sites are numbered by element in the order of the structure's list, and are given only where an element's atoms differ by 0.05 e or more.", "A Bader charge is not an oxidation state: in a salt it's usually smaller, and in an alloy it also counts how the atoms share the space.", "Our own script averages the atoms' charges, and gives any maximum of the density on a bond between two like atoms of a non-metal or metalloid to those atoms.", "Electrons between the atoms, as in an electride, count as an atom's unless the density has a maximum there.", "The remaining notes are on the crystal's structure and ground state.", "r²SCAN can give a metal moments that are too large, or that the real one lacks, and can choose the wrong order."], "structure": {"cell": {"a": 19.823, "b": 8.012, "c": 8.525, "beta": 98.38}, "sites": [["Ba", "4e", 0, 0.0605, 0.25], ["Ba", "8f", 0.0939, 0.3901, 0.9346], ["Ba", "8f", 0.2146, 0.07, 0.3213], ["Zn", "8f", 0.1066, 0.2078, 0.5718]], "relaxed_in": "r²SCAN", "starting_structure": "a calculated one from the Alexandria database"}, "values": {"mean_charges_e": {"Ba": 0.76, "Zn": -1.8}, "charges_of_unlike_sites_e": {"Ba1": 0.85, "Ba2": 0.79, "Ba3": 0.67}, "mean_basin_volumes_Å3": {"Ba": 44.1, "Zn": 54.9}, "electrons_outside_the_atoms_per_formula_unit": 0.17}, "ground_state": {"method": "r²SCAN", "program": "our DFT code", "energy_above_hull_meV_per_atom": 41, "magnetic_order": "antiferromagnetic"}, "notes_on_the_results": {"notes": ["The density has maxima away from the nuclei, whose 0.17 electrons per formula unit belong to no atom."]}, "run_times": {"this_property": ["Our DFT code, r²SCAN single point with Bader charges (28 atoms, 80 k-points, spin-polarised): 14 min on 32 vCPUs (AMD EPYC)."]}}